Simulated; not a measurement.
{"formula": "Cu2Te2Se5", "space_group": "C2/m", "property": "electric field gradients and quadrupole couplings", "method": {"name": "r²SCAN+rVV10", "program": "dft", "known_error": "In our tests on 74 crystals, 83 quadrupole couplings of various elements lay typically 10% from the measured ones, and within 25% four times in five, though small ones can be far off."}, "notes": ["The gradients are for atoms at rest. Vzz is the tensor's principal value of largest size. A coupling is the size of eQVzz/h, for the isotope's tabulated quadrupole moment Q (Stone, IAEA, INDC(NDS)-0833, 2021). A site's number counts its element's sites in the structure's order.", "Spin–orbit coupling is left out, which can move the gradients at and beside Te. In our tests it moved some heavy elements' by next to nothing, and Bi's in Bi₂Se₃ by over half.", "The remaining notes are on the crystal's structure and ground state.", "r²SCAN+rVV10 puts Cu's and Ag's filled d levels too high, so such a compound's gap is typically 0.6 to 1.1 eV too narrow, and can close."], "caution": "Some of these results are doubtful; see the notes after them.", "values": {"sites": {"Cu": {"Vzz_1e21_V_per_m2": 2.85, "asymmetry": 0.08, "Vzz_axis": "towards a neighbouring Se", "isotope": "63Cu", "quadrupole_coupling_size_MHz": 15.2, "highest_NQR_line_MHz": 7.58}, "Te": {"Vzz_1e21_V_per_m2": -18.6, "asymmetry": 0.38}, "Se1": {"Vzz_1e21_V_per_m2": -16.4, "asymmetry": 0.77}, "Se2": {"Vzz_1e21_V_per_m2": -36.6, "asymmetry": 0.27}, "Se3": {"Vzz_1e21_V_per_m2": 48.5, "asymmetry": 0.14}}}, "structure": {"cell": {"a": 17.774, "b": 4.037, "c": 6.422, "beta": 99.38}, "sites": [["Cu", "4i", 0.1286, 0, 0.8849], ["Te", "4i", 0.4232, 0, 0.6913], ["Se", "2a", 0, 0, 0], ["Se", "4i", 0.1525, 0, 0.5424], ["Se", "4i", 0.324, 0, 0.9368]], "relaxed_in": "r²SCAN+rVV10", "starting_structure": "a calculated one from the Alexandria database"}, "ground_state": {"method": "r²SCAN+rVV10", "program": "dft", "energy_above_hull_meV_per_atom": 99, "magnetic_order": "none"}, "notes_on_the_results": {"notes": ["By Löwdin's projections, Cu's d orbitals hold 9.74 electrons, and dxy + dx²−y² − (dxz + dyz)/2 − dz² is +0.01, with z along the axis of Vzz. These counts move charge from anions to cations, so they compare only between sites with like neighbours, and to about 0.03 electron. A positive imbalance makes Vzz more positive, but uneven p orbitals, which aren't counted, often outweigh it.", "At Te, Se1, Se2 and Se3, a coarser mesh of k-points may change the gradient by up to a quarter, or by 0.04 × 10²¹ V/m² where it is small."]}, "run_times": {"this_property": ["r²SCAN+rVV10 single point with electric field gradients, 2 runs (9 atoms): 23 s (864 k-points) and 43 s (1,760 k-points) on 16 vCPUs (AMD EPYC).", "r²SCAN+rVV10 single point (9 atoms, 392 k-points): 21 s on 16 vCPUs (AMD EPYC).", "Together these used 23 vCPU-minutes."]}}